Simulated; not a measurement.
{"formula": "Au14GaSb", "space_group": "Amm2", "property": "Mössbauer parameters", "of": {"nucleus": "197Au"}, "method": {"name": "r²SCAN", "program": "dft", "known_error": "Those of linear gold(I) were 11 to 38% too small, and those of square-planar gold(III) up to 1.9 mm/s off, most of all where the measured one is near zero."}, "notes": ["Spin–orbit coupling is left out, which can move the gradients at and beside Au and Sb. In our tests it moved some heavy elements' by next to nothing, and Bi's in Bi₂Se₃ by over half."], "caution": "Some of these results are doubtful; see the notes after them.", "values": {"sites": {"Au1": {"isomer_shift_mm_per_s": null, "quadrupole_splitting_mm_per_s": -0.21, "Vzz_1e21_V_per_m2": -1.94, "asymmetry": 0.45, "Vzz_axis": "along a"}, "Au2": {"isomer_shift_mm_per_s": null, "quadrupole_splitting_mm_per_s": -0.15}, "Au3": {"isomer_shift_mm_per_s": null, "quadrupole_splitting_mm_per_s": -0.34, "Vzz_1e21_V_per_m2": -3.06, "asymmetry": 0.52, "Vzz_axis": "at 43° to its shortest bond (to Au)"}, "Au4": {"isomer_shift_mm_per_s": null, "quadrupole_splitting_mm_per_s": 0.35, "Vzz_1e21_V_per_m2": 3.31, "asymmetry": 0.17, "Vzz_axis": "at 65° to its shortest bond (to Ga)"}, "Au5": {"isomer_shift_mm_per_s": null, "quadrupole_splitting_mm_per_s": -0.14}, "Au6": {"isomer_shift_mm_per_s": null, "quadrupole_splitting_mm_per_s": 1.41, "Vzz_1e21_V_per_m2": 12.2, "asymmetry": 0.75, "Vzz_axis": "towards a neighbouring Ga"}, "Au7": {"isomer_shift_mm_per_s": null, "quadrupole_splitting_mm_per_s": -0.77, "Vzz_1e21_V_per_m2": -7.24, "asymmetry": 0.11, "Vzz_axis": "at 57° to its shortest bond (to Au)"}}}, "structure": {"cell": {"a": 9.114, "b": 7.17, "c": 8.921}, "sites": [["Au", "2a", 0, 0, 0], ["Au", "2a", 0, 0, 0.4664], ["Au", "4c", 0.2325, 0, 0.2289], ["Au", "4c", 0.2687, 0, 0.7313], ["Au", "4d", 0, 0.2186, 0.7331], ["Au", "4e", 0.5, 0.2067, 0.1464], ["Au", "8f", 0.2379, 0.2494, 0.9779], ["Ga", "2b", 0.5, 0, 0.8947], ["Sb", "2b", 0.5, 0, 0.4309]], "relaxed_in": "r²SCAN", "starting_structure": "a calculated one from the Alexandria database"}, "ground_state": {"method": "r²SCAN", "program": "dft", "energy_above_hull_meV_per_atom": 63, "magnetic_order": "none"}, "notes_on_the_results": {"notes": ["The parameters are for atoms at rest. Velocities are for the γ ray of 77.3 keV. The splitting has the sign of eQVzz, for the ground level's tabulated quadrupole moment Q of +547 mb (Stone, IAEA, INDC(NDS)-0833, 2021). A site's number counts its element's sites in the structure's order.", "At Au1 the isomer shift comes out as −0.47 mm/s.", "At Au1, a coarser mesh of k-points changes the quadrupole splitting by 0.03 mm/s.", "At Au2 the isomer shift comes out as −0.68 mm/s.", "At Au2, a coarser mesh of k-points changes the quadrupole splitting by 0.04 mm/s.", "So its gradient, in 10²¹ V/m², isn't given as a value: Vzz = −1.44 along a and η = 0.03.", "At Au3 the isomer shift comes out as −0.67 mm/s.", "At Au3, a coarser mesh of k-points changes the quadrupole splitting by 0.04 mm/s.", "At Au4 the isomer shift comes out as +0.20 mm/s.", "At Au4, a coarser mesh of k-points changes the quadrupole splitting by 0.03 mm/s.", "At Au5 the isomer shift comes out as −1.08 mm/s.", "At Au5, a coarser mesh of k-points changes the quadrupole splitting by 0.04 mm/s.", "So its gradient, in 10²¹ V/m², isn't given as a value: Vzz = −1.25 towards a neighbouring Au and η = 0.73.", "At Au6 the isomer shift comes out as +0.70 mm/s.", "At Au7 the isomer shift comes out as −0.22 mm/s.", "By Löwdin's projections in the DFT code, Au4's d orbitals hold 9.73 electrons, and dxy + dx²−y² − (dxz + dyz)/2 − dz² is −0.02, with z along the axis of Vzz; Au6's d orbitals hold 9.69 electrons, and dxy + dx²−y² − (dxz + dyz)/2 − dz² is +0.03, with z along the axis of Vzz; Au7's d orbitals hold 9.75 electrons, and dxy + dx²−y² − (dxz + dyz)/2 − dz² is −0.01, with z along the axis of Vzz. These counts move charge from anions to cations, so they compare only between sites with like neighbours, and to about 0.03 electron. A positive imbalance makes Vzz more positive, but uneven p orbitals, which aren't counted, often outweigh it.", "The isomer shift is against a source in Pt, from the density at the nucleus by a straight line that is fitted to the measured shifts of 12 sites. It misses those by nearly a fifth of their range, so the shift isn't given as a value.", "The remaining notes are on the crystal's structure and ground state.", "The crystal's relaxation moved far from the starting structure."]}, "run_times": {"this_property": ["r²SCAN single point with electric field gradients (16 atoms, 648 k-points): 7.2 min on 4 vCPUs (Intel Xeon).", "r²SCAN single point with electric field gradients on a coarser k-mesh as a check (16 atoms, 294 k-points): 5.2 min on 4 vCPUs (Intel Xeon).", "r²SCAN single point (16 atoms, 810 k-points): 6.9 min on 16 vCPUs (Intel Xeon).", "Together these used 2.7 vCPU-hours."]}}